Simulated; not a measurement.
{"series": "on AlN(10-10), with one NH₂ on each top Al and one H on each top N: first a precursor of Al binds at N–H and loses Me as CH₄; and in this step the radical H takes a hydrogen from the grafted group's Me", "what_changes": "the rest of the precursor", "about": "These values are gathered from the members' own records, and the series may have further members that aren't given here. A pair of members is compared in the methods that have both. The methods disagree on it if two put it in opposite orders, each by more than any stated margin, and it's otherwise too close to tell if one is within that margin. Signs are counted likewise. A percentage is null where the mean size is within the margin. Agreement between methods doesn't show that they're right.", "quantities": [{"quantity": "the barrier from the lowest earlier minimum on the surface to the saddle, in eV", "methods_and_checks": ["Plane-wave PAW DFT on slabs in VASP 6.6.1, with no zero-point terms. A learned potential proposed the structures, r²SCAN+rVV10 converged them, and any other method is a single point on those. This sort of step hasn't been checked against measurements. Where 17 of our saddles' energies from the gas were set against experiments, mostly for small molecules on silicon and metals, r²SCAN+rVV10 was off by 0.38 eV on average (70% of their mean size), and too low in 16. On the same structures the error was 0.30 eV (55%) in rev-vdW-DF2, 0.28 eV (51%) in RPBE. These checks, and any counts of repeated searches, are from calculations in our DFT code, another code. On our DFT code's structures for 81 cases, VASP's barriers and energies differed from that code's by a mean 0.016 eV in r²SCAN+rVV10 (1.4% of their mean size), by 0.009 eV or less in HSE06-D3(BJ) and RPBE (under 1%), and by 0.031 eV in rev-vdW-DF2 (3%). In the 38 quickest of 64 cases that were repeated whole, r²SCAN+rVV10's values differed by a median 0.013 eV (1%). But three of those searches ended with another path or site, and had values up to fourfold, or 1.5 eV, apart. RPBE has no dispersion term, so can put a state that dispersion binds, as it does a large adsorbed molecule, far too high. The methods' agreement is therefore also counted without it."], "members": [{"member": "AlMe₂Cl monomer", "note": "Its radical was aimed by rule, with no wider search.", "r²SCAN+rVV10": 0.26, "HSE06-D3(BJ)": 0.28, "rev-vdW-DF2": 0.23, "RPBE": 0.11}, {"member": "AlMe₃ monomer", "note": "Its radical was aimed by rule, with no wider search. Its adsorption energy and barrier count from a deeper well that another case found, whereas most aimed steps' count from their own path's start.", "r²SCAN+rVV10": 0.32, "HSE06-D3(BJ)": 0.33, "rev-vdW-DF2": 0.3, "RPBE": 0.18}], "agreement": {"margin": 0.03, "all methods but RPBE": {"on_each_member's_sign": {"agree": 2, "disagree": 0}, "on_each_pair's_order": {"agree": 1, "disagree": 0}}, "all methods": {"on_each_member's_sign": {"agree": 2, "disagree": 0}, "on_each_pair's_order": {"agree": 1, "disagree": 0}}, "HSE06-D3(BJ) against r²SCAN+rVV10": {"on_each_member's_sign": {"agree": 2, "disagree": 0}, "on_each_pair's_order": {"agree": 1, "disagree": 0}, "mean_difference": 0.015, "mean_absolute_difference_as_percent_of_the_mean_size": 5.2, "mean_absolute_difference_in_changes_between_members_as_percent_of_their_mean_size": 16.7}, "rev-vdW-DF2 against r²SCAN+rVV10": {"on_each_member's_sign": {"agree": 2, "disagree": 0}, "on_each_pair's_order": {"agree": 1, "disagree": 0}, "mean_difference": -0.025, "mean_absolute_difference_as_percent_of_the_mean_size": 8.6, "mean_absolute_difference_in_changes_between_members_as_percent_of_their_mean_size": 16.7}, "RPBE against r²SCAN+rVV10": {"on_each_member's_sign": {"agree": 2, "disagree": 0}, "on_each_pair's_order": {"agree": 1, "disagree": 0}, "mean_difference": -0.145, "mean_absolute_difference_as_percent_of_the_mean_size": 50.0, "mean_absolute_difference_in_changes_between_members_as_percent_of_their_mean_size": 16.7}}}, {"quantity": "the largest rise on the whole way from the reactants to the products, any desorption included, in eV", "methods_and_checks": ["Plane-wave PAW DFT on slabs in VASP 6.6.1, with no zero-point terms. A learned potential proposed the structures, r²SCAN+rVV10 converged them, and any other method is a single point on those. This sort of step hasn't been checked against measurements. Where 17 of our saddles' energies from the gas were set against experiments, mostly for small molecules on silicon and metals, r²SCAN+rVV10 was off by 0.38 eV on average (70% of their mean size), and too low in 16. On the same structures the error was 0.30 eV (55%) in rev-vdW-DF2, 0.28 eV (51%) in RPBE. These checks, and any counts of repeated searches, are from calculations in our DFT code, another code. On our DFT code's structures for 81 cases, VASP's barriers and energies differed from that code's by a mean 0.016 eV in r²SCAN+rVV10 (1.4% of their mean size), by 0.009 eV or less in HSE06-D3(BJ) and RPBE (under 1%), and by 0.031 eV in rev-vdW-DF2 (3%). In the 38 quickest of 64 cases that were repeated whole, r²SCAN+rVV10's values differed by a median 0.013 eV (1%). But three of those searches ended with another path or site, and had values up to fourfold, or 1.5 eV, apart. RPBE has no dispersion term, so can put a state that dispersion binds, as it does a large adsorbed molecule, far too high. The methods' agreement is therefore also counted without it."], "members": [{"member": "AlMe₂Cl monomer", "note": "Its radical was aimed by rule, with no wider search.", "r²SCAN+rVV10": 0.26, "HSE06-D3(BJ)": 0.28, "rev-vdW-DF2": 0.23, "RPBE": 0.21}, {"member": "AlMe₃ monomer", "note": "Its radical was aimed by rule, with no wider search. Its adsorption energy and barrier count from a deeper well that another case found, whereas most aimed steps' count from their own path's start.", "r²SCAN+rVV10": 0.32, "HSE06-D3(BJ)": 0.33, "rev-vdW-DF2": 0.3, "RPBE": 0.18}], "agreement": {"margin": 0.03, "all methods but RPBE": {"on_each_member's_sign": {"agree": 2, "disagree": 0}, "on_each_pair's_order": {"agree": 1, "disagree": 0}}, "all methods": {"on_each_member's_sign": {"agree": 2, "disagree": 0}, "on_each_pair's_order": {"agree": 0, "disagree": 0, "too_close_to_tell": 1}}, "HSE06-D3(BJ) against r²SCAN+rVV10": {"on_each_member's_sign": {"agree": 2, "disagree": 0}, "on_each_pair's_order": {"agree": 1, "disagree": 0}, "mean_difference": 0.015, "mean_absolute_difference_as_percent_of_the_mean_size": 5.2, "mean_absolute_difference_in_changes_between_members_as_percent_of_their_mean_size": 16.7}, "rev-vdW-DF2 against r²SCAN+rVV10": {"on_each_member's_sign": {"agree": 2, "disagree": 0}, "on_each_pair's_order": {"agree": 1, "disagree": 0}, "mean_difference": -0.025, "mean_absolute_difference_as_percent_of_the_mean_size": 8.6, "mean_absolute_difference_in_changes_between_members_as_percent_of_their_mean_size": 16.7}, "RPBE against r²SCAN+rVV10": {"on_each_member's_sign": {"agree": 2, "disagree": 0}, "on_each_pair's_order": {"agree": 0, "disagree": 0, "too_close_to_tell": 1}, "mean_difference": -0.095, "mean_absolute_difference_as_percent_of_the_mean_size": 32.8, "mean_absolute_difference_in_changes_between_members_as_percent_of_their_mean_size": 150.0}}}, {"quantity": "the saddle's energy from the gas, in eV", "methods_and_checks": ["Plane-wave PAW DFT on slabs in VASP 6.6.1, with no zero-point terms. A learned potential proposed the structures, r²SCAN+rVV10 converged them, and any other method is a single point on those. This sort of step hasn't been checked against measurements. Where 17 of our saddles' energies from the gas were set against experiments, mostly for small molecules on silicon and metals, r²SCAN+rVV10 was off by 0.38 eV on average (70% of their mean size), and too low in 16. On the same structures the error was 0.30 eV (55%) in rev-vdW-DF2, 0.28 eV (51%) in RPBE. These checks, and any counts of repeated searches, are from calculations in our DFT code, another code. On our DFT code's structures for 81 cases, VASP's barriers and energies differed from that code's by a mean 0.016 eV in r²SCAN+rVV10 (1.4% of their mean size), by 0.009 eV or less in HSE06-D3(BJ) and RPBE (under 1%), and by 0.031 eV in rev-vdW-DF2 (3%). In the 38 quickest of 64 cases that were repeated whole, r²SCAN+rVV10's values differed by a median 0.013 eV (1%). But three of those searches ended with another path or site, and had values up to fourfold, or 1.5 eV, apart. RPBE has no dispersion term, so can put a state that dispersion binds, as it does a large adsorbed molecule, far too high. The methods' agreement is therefore also counted without it."], "members": [{"member": "AlMe₂Cl monomer", "note": "Its radical was aimed by rule, with no wider search.", "r²SCAN+rVV10": 0.07, "HSE06-D3(BJ)": 0.24, "rev-vdW-DF2": 0.02, "RPBE": 0.21}, {"member": "AlMe₃ monomer", "note": "Its radical was aimed by rule, with no wider search. Its adsorption energy and barrier count from a deeper well that another case found, whereas most aimed steps' count from their own path's start.", "r²SCAN+rVV10": 0.03, "HSE06-D3(BJ)": 0.2, "rev-vdW-DF2": -0.03, "RPBE": 0.16}], "agreement": {"margin": 0.03, "all methods but RPBE": {"on_each_member's_sign": {"agree": 0, "disagree": 0, "too_close_to_tell": 2}, "on_each_pair's_order": {"agree": 1, "disagree": 0}}, "all methods": {"on_each_member's_sign": {"agree": 0, "disagree": 0, "too_close_to_tell": 2}, "on_each_pair's_order": {"agree": 1, "disagree": 0}}, "HSE06-D3(BJ) against r²SCAN+rVV10": {"on_each_member's_sign": {"agree": 1, "disagree": 0, "too_close_to_tell": 1}, "on_each_pair's_order": {"agree": 1, "disagree": 0}, "mean_difference": 0.17, "mean_absolute_difference_as_percent_of_the_mean_size": 340.0, "mean_absolute_difference_in_changes_between_members_as_percent_of_their_mean_size": 0.0}, "rev-vdW-DF2 against r²SCAN+rVV10": {"on_each_member's_sign": {"agree": 0, "disagree": 0, "too_close_to_tell": 2}, "on_each_pair's_order": {"agree": 1, "disagree": 0}, "mean_difference": -0.055, "mean_absolute_difference_as_percent_of_the_mean_size": 110.0, "mean_absolute_difference_in_changes_between_members_as_percent_of_their_mean_size": 25.0}, "RPBE against r²SCAN+rVV10": {"on_each_member's_sign": {"agree": 1, "disagree": 0, "too_close_to_tell": 1}, "on_each_pair's_order": {"agree": 1, "disagree": 0}, "mean_difference": 0.135, "mean_absolute_difference_as_percent_of_the_mean_size": 270.0, "mean_absolute_difference_in_changes_between_members_as_percent_of_their_mean_size": 25.0}}}, {"quantity": "the adsorption energy, in eV", "methods_and_checks": ["Plane-wave PAW DFT on slabs in VASP 6.6.1, with no zero-point terms. A learned potential proposed the structures, r²SCAN+rVV10 converged them, and any other method is a single point on those. This sort of step hasn't been checked against measurements. Where 17 of our saddles' energies from the gas were set against experiments, mostly for small molecules on silicon and metals, r²SCAN+rVV10 was off by 0.38 eV on average (70% of their mean size), and too low in 16. On the same structures the error was 0.30 eV (55%) in rev-vdW-DF2, 0.28 eV (51%) in RPBE. These checks, and any counts of repeated searches, are from calculations in our DFT code, another code. On our DFT code's structures for 81 cases, VASP's barriers and energies differed from that code's by a mean 0.016 eV in r²SCAN+rVV10 (1.4% of their mean size), by 0.009 eV or less in HSE06-D3(BJ) and RPBE (under 1%), and by 0.031 eV in rev-vdW-DF2 (3%). In the 38 quickest of 64 cases that were repeated whole, r²SCAN+rVV10's values differed by a median 0.013 eV (1%). But three of those searches ended with another path or site, and had values up to fourfold, or 1.5 eV, apart. RPBE has no dispersion term, so can put a state that dispersion binds, as it does a large adsorbed molecule, far too high. The methods' agreement is therefore also counted without it."], "members": [{"member": "AlMe₂Cl monomer", "note": "Its radical was aimed by rule, with no wider search.", "r²SCAN+rVV10": -0.19, "HSE06-D3(BJ)": -0.04, "rev-vdW-DF2": -0.21, "RPBE": 0.1}, {"member": "AlMe₃ monomer", "note": "Its radical was aimed by rule, with no wider search. Its adsorption energy and barrier count from a deeper well that another case found, whereas most aimed steps' count from their own path's start.", "r²SCAN+rVV10": -0.29, "HSE06-D3(BJ)": -0.13, "rev-vdW-DF2": -0.33, "RPBE": -0.01}], "agreement": {"margin": 0.03, "all methods but RPBE": {"on_each_member's_sign": {"agree": 2, "disagree": 0}, "on_each_pair's_order": {"agree": 1, "disagree": 0}}, "all methods": {"on_each_member's_sign": {"agree": 0, "disagree": 1, "too_close_to_tell": 1}, "on_each_pair's_order": {"agree": 1, "disagree": 0}}, "HSE06-D3(BJ) against r²SCAN+rVV10": {"on_each_member's_sign": {"agree": 2, "disagree": 0}, "on_each_pair's_order": {"agree": 1, "disagree": 0}, "mean_difference": 0.155, "mean_absolute_difference_as_percent_of_the_mean_size": 64.6, "mean_absolute_difference_in_changes_between_members_as_percent_of_their_mean_size": 10.0}, "rev-vdW-DF2 against r²SCAN+rVV10": {"on_each_member's_sign": {"agree": 2, "disagree": 0}, "on_each_pair's_order": {"agree": 1, "disagree": 0}, "mean_difference": -0.03, "mean_absolute_difference_as_percent_of_the_mean_size": 12.5, "mean_absolute_difference_in_changes_between_members_as_percent_of_their_mean_size": 20.0}, "RPBE against r²SCAN+rVV10": {"on_each_member's_sign": {"agree": 0, "disagree": 1, "too_close_to_tell": 1}, "on_each_pair's_order": {"agree": 1, "disagree": 0}, "mean_difference": 0.285, "mean_absolute_difference_as_percent_of_the_mean_size": 118.8, "mean_absolute_difference_in_changes_between_members_as_percent_of_their_mean_size": 10.0}}}, {"quantity": "the reaction energy, in eV", "methods_and_checks": ["Plane-wave PAW DFT on slabs in VASP 6.6.1, with no zero-point terms. A learned potential proposed the structures, r²SCAN+rVV10 converged them, and any other method is a single point on those. This sort of step hasn't been checked against measurements. Where 17 of our saddles' energies from the gas were set against experiments, mostly for small molecules on silicon and metals, r²SCAN+rVV10 was off by 0.38 eV on average (70% of their mean size), and too low in 16. On the same structures the error was 0.30 eV (55%) in rev-vdW-DF2, 0.28 eV (51%) in RPBE. These checks, and any counts of repeated searches, are from calculations in our DFT code, another code. On our DFT code's structures for 81 cases, VASP's barriers and energies differed from that code's by a mean 0.016 eV in r²SCAN+rVV10 (1.4% of their mean size), by 0.009 eV or less in HSE06-D3(BJ) and RPBE (under 1%), and by 0.031 eV in rev-vdW-DF2 (3%). In the 38 quickest of 64 cases that were repeated whole, r²SCAN+rVV10's values differed by a median 0.013 eV (1%). But three of those searches ended with another path or site, and had values up to fourfold, or 1.5 eV, apart. RPBE has no dispersion term, so can put a state that dispersion binds, as it does a large adsorbed molecule, far too high. The methods' agreement is therefore also counted without it."], "members": [{"member": "AlMe₂Cl monomer", "note": "Its radical was aimed by rule, with no wider search.", "r²SCAN+rVV10": -0.28, "HSE06-D3(BJ)": -0.09, "rev-vdW-DF2": -0.3, "RPBE": -0.27}, {"member": "AlMe₃ monomer", "note": "Its radical was aimed by rule, with no wider search. Its adsorption energy and barrier count from a deeper well that another case found, whereas most aimed steps' count from their own path's start.", "r²SCAN+rVV10": -0.36, "HSE06-D3(BJ)": -0.18, "rev-vdW-DF2": -0.38, "RPBE": -0.35}], "agreement": {"margin": 0.03, "all methods but RPBE": {"on_each_member's_sign": {"agree": 2, "disagree": 0}, "on_each_pair's_order": {"agree": 1, "disagree": 0}}, "all methods": {"on_each_member's_sign": {"agree": 2, "disagree": 0}, "on_each_pair's_order": {"agree": 1, "disagree": 0}}, "HSE06-D3(BJ) against r²SCAN+rVV10": {"on_each_member's_sign": {"agree": 2, "disagree": 0}, "on_each_pair's_order": {"agree": 1, "disagree": 0}, "mean_difference": 0.185, "mean_absolute_difference_as_percent_of_the_mean_size": 57.8, "mean_absolute_difference_in_changes_between_members_as_percent_of_their_mean_size": 12.5}, "rev-vdW-DF2 against r²SCAN+rVV10": {"on_each_member's_sign": {"agree": 2, "disagree": 0}, "on_each_pair's_order": {"agree": 1, "disagree": 0}, "mean_difference": -0.02, "mean_absolute_difference_as_percent_of_the_mean_size": 6.2, "mean_absolute_difference_in_changes_between_members_as_percent_of_their_mean_size": 0.0}, "RPBE against r²SCAN+rVV10": {"on_each_member's_sign": {"agree": 2, "disagree": 0}, "on_each_pair's_order": {"agree": 1, "disagree": 0}, "mean_difference": 0.01, "mean_absolute_difference_as_percent_of_the_mean_size": 3.1, "mean_absolute_difference_in_changes_between_members_as_percent_of_their_mean_size": 0.0}}}]}